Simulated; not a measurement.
{"formula": "La5MgAl4", "space_group": "P4/mmm", "property": "relaxed structure and formation energy", "method": {"name": "r²SCAN", "program": "dft", "known_error": "On alloys and other crystals with few anions or none in our tests, it missed measured formation enthalpies by 0.05 eV per atom and volumes by 1.5% on average. Its competing phases and elements may have used any of our builds. Put on one zero, their energies agreed within 0.13 meV per atom in nine of ten, but about one magnetic run in fifty ended in another state."}, "notes": ["A learned potential took the relaxation's first steps, and DFT finished it. No distortion of lower symmetry was looked for, except any that an order of spins or orbitals brings, so the crystal may be unstable against one.", "The hull is built from a list of measured and predicted phases of these elements, in the same method. Most of those were relaxed by a learned potential and then loosely by DFT, which in a few left the potential's cell as it was.", "The states at the Fermi level are averaged over about 0.1 eV.", "A label such as La1 counts that element's sites, in the structure's order.", "The formation energy is relative to double hcp La, hcp Mg and fcc Al.", "Our list of phases has no other structure of this formula, so none was compared."], "caution": "Some of these results are doubtful; see the notes after them.", "values": {"formation_energy_eV_per_atom": -0.328, "energy_above_hull_meV_per_atom": 70, "cohesive_energy_eV_per_atom": 3.9, "band_gap_eV": 0.0, "states_at_fermi_level_per_eV_per_atom": 0.59, "unenhanced_sommerfeld_coefficient_mJ_per_K2_per_mol_of_atoms": 1.38, "density_g_per_cm3": 4.81, "volume_Å3_per_atom": 28.52, "magnetic_order": "ferromagnetic", "kind_of_order_is_decided_in_this_method": false, "net_moment_μB_per_formula_unit": 0.31, "dimensions_of_bonding": 3, "is_polar": false, "nearest_neighbours_Å": {"La–Al": 3.27, "La–Mg": 3.47}, "neighbours": {"La1": "8 Al at 3.30 Å and 6 La (2 at 3.80 and 4 at 3.83 Å)", "La2": "8 Al (4 at 3.31 and 4 at 3.33 Å) and 6 La (1 at 3.78, 1 at 3.80 and 4 at 3.83 Å)", "La3": "4 Al at 3.27 Å, 4 Mg at 3.47 Å and 5 La (1 at 3.78 and 4 at 3.83 Å)", "Mg": "8 La at 3.47 Å", "Al1": "8 La (4 at 3.30 and 4 at 3.31 Å)", "Al2": "8 La (4 at 3.27 and 4 at 3.33 Å)"}, "shortest_distances_of_other_pairs_Å": {"Al–Al": 3.78, "Mg–Mg": 3.83, "Mg–Al": 4.0}, "lowest_mixture_of_other_formulas": [{"formula": "LaAl", "space_group": "Cmcm", "share_of_atoms": 0.75, "formation_energy_eV_per_atom": -0.466, "structure_is_from": "the Materials Project"}, {"formula": "LaMg2", "space_group": "Fd-3m", "share_of_atoms": 0.15, "formation_energy_eV_per_atom": -0.15, "structure_is_from": "the Materials Project"}, {"formula": "La3Al", "space_group": "P6_3/mmc", "share_of_atoms": 0.1, "formation_energy_eV_per_atom": -0.259, "structure_is_from": "the Materials Project"}], "energy_above_that_mixture_meV_per_atom": 70}, "structure": {"cell": {"a": 3.827, "c": 19.476}, "sites": [["La", "1a", 0, 0, 0], ["La", "2g", 0, 0, 0.1949], ["La", "2g", 0, 0, 0.3888], ["Mg", "1d", 0.5, 0.5, 0.5], ["Al", "2h", 0.5, 0.5, 0.0971], ["Al", "2h", 0.5, 0.5, 0.2948]], "relaxed_in": "r²SCAN", "before_relaxation": {"source": "a calculated one from the Alexandria database", "space_group": "P4/mmm", "cell": {"a": 3.801, "c": 19.516}, "sites": [["La", "1a", 0, 0, 0], ["La", "2g", 0, 0, 0.1945], ["La", "2g", 0, 0, 0.3882], ["Mg", "1d", 0.5, 0.5, 0.5], ["Al", "2h", 0.5, 0.5, 0.0971], ["Al", "2h", 0.5, 0.5, 0.2943]]}}, "notes_on_the_results": {"notes": ["The magnetic order is undecided, since no order with opposed spins was tried. DFT often gives a metal weak moments that the real one lacks, so this one's may not be real."]}, "run_times": {"relaxation_and_ground_state": ["The learned potential PET-MAD, first guess at the structure, which DFT may not use (10 atoms): 15 s on 4 vCPUs (AMD EPYC).", "r²SCAN single point, 5 runs (10 atoms): from 9 s (128 k-points, light settings) to 21 s (128 k-points, spin-polarised, light settings) on 4 vCPUs (AMD EPYC), summing to 81 s.", "r²SCAN single point (10 atoms, 324 k-points, spin-polarised): 19 s on 16 vCPUs (AMD EPYC).", "r²SCAN relaxation (10 atoms, 128 k-points, spin-polarised, 5 steps): 21 s on 16 vCPUs (AMD EPYC).", "r²SCAN single point with band energies (10 atoms, 324 k-points, bands at 111 k-points, spin-polarised): 27 s on 16 vCPUs (AMD EPYC).", "Together these used 24 vCPU-minutes."]}}